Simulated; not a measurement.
{"material": "amorphous Be₀.₆Ti₀.₄O₁.₄ on GaN", "family": "amorphous insulators on GaN and silicon carbide", "design": {"channel": "GaN", "host": "Be", "guest": "Ti", "share": 0.4, "nitrogen": 0}, "what": "one periodic stack of amorphous Be₀.₆Ti₀.₄O₁.₄ and GaN(0001), with two interfaces", "formula": "Be33Ga120Ti22H18N120O86", "method": "Quenched from the melt with the learned potential PET-MAD, and partly relaxed in r²SCAN with the channel's inner planes held. The barriers use this stack's line-up, HSE06 edges for the channel, and dielectric-dependent PBE0 edges for the vibrating glass. The channel is two mirrored halves, whose backs are capped with hydrogen and face each other across a gap.", "check_against_measurements": {"summary": "Barriers for holes were compared with 18 photoemission values from three groups, mostly of simple oxides on GaN. A change of insulator within one group's values was 0.63 eV off, against 1.03 eV for predicting no change, but among the metal oxides alone it was hardly better than predicting no change. Barriers for electrons failed the same check (1.6 eV off, no better than no change), and oxynitrides, the interface's own dipole and the other properties are unchecked.", "properties": {"barrier for holes": {"bar": "missed, with an error in a change of 0.63 eV, where 0.5 was allowed and predicting no change gives 1.03", "least_change_taken_as_resolved": "0.65 eV"}}, "failed": {"barrier for electrons": "an error in a change of 1.63 eV, against a bar of 0.50 and 1.60 for predicting no change"}}, "known_limit": "Against 12 measured cases on GaN and SiC, ten of this method's conduction edges were within about 0.8 eV, as often high as low. MgO's was about 3 eV too low, and that of an oxide of Al and Ti 1.5 eV too high. So a change in the barrier for electrons between insulators was no better than predicting none.", "caveats": ["By our own rule, a cell is partly crystallised if its cations' strongest Bragg peak is over half a perfect crystal's. Glassy ones have 0.15 to 0.4 of it, and some lie between.", "The hybrid's gaps of these glasses can miss those of real films by about 2 eV either way. Silica's is 9.9 eV against a measured 8.9 (Afanas'ev and Stesmans, 2000), and MgO's barriers on GaN are 2.3 eV for holes and 0.1 for electrons, against a measured 1.2 and 2.8 (Supardan and colleagues, 2019)."], "quench_ps": 14.1, "partly_crystallised": false, "strongest_bragg_peak_of_the_cations": 0.224, "barriers_ev": {"electrons": 0.992, "holes": 1.116}, "r2scan_gap_at_one_k_point_ev": 2.362, "largest_force_left_ev_angstrom": 0.114, "structure_from_learned_potential": {"lattice_angstrom": [[9.567, 5.524, 0.0], [-9.567, 5.524, 0.0], [0.0, 0.0, 45.444]], "sites_fractional": [["Ga", 0.996, 0.4955, 0.6164], ["Ga", 0.1609, 0.8268, 0.6164], ["Ga", 0.9949, 0.0004, 0.6162], ["Ga", 0.1568, 0.3296, 0.6165], ["Ga", 0.3401, 0.6669, 0.6183], ["Ga", 0.322, 0.167, 0.6171], ["Ga", 0.4936, 0.4954, 0.618], ["Ga", 0.6646, 0.8373, 0.6178], ["Ga", 0.4892, 0.9947, 0.6183], ["Ga", 0.6527, 0.3255, 0.6207], ["Ga", 0.828, 0.6642, 0.6181], ["Ga", 0.8272, 0.1661, 0.6126], ["N", 0.168, 0.6624, 0.6036], ["N", 0.3252, 0.999, 0.6042], ["N", 0.1593, 0.166, 0.6015], ["N", 0.3273, 0.4956, 0.6035], ["N", 0.4985, 0.8357, 0.6028], ["N", 0.4946, 0.3305, 0.6033], ["N", 0.6613, 0.6664, 0.6049], ["N", 0.8283, 0.9977, 0.6013], ["N", 0.6541, 0.163, 0.6041], ["N", 0.8242, 0.4931, 0.6051], ["N", 0.9954, 0.8305, 0.6037], ["N", 0.9954, 0.3337, 0.601], ["Ga", 0.1676, 0.6658, 0.5605], ["Ga", 0.3326, 0.0004, 0.5607], ["Ga", 0.166, 0.1668, 0.5596], ["Ga", 0.3326, 0.4994, 0.5606], ["Ga", 0.5001, 0.8339, 0.5603], ["Ga", 0.4997, 0.3331, 0.5607], ["Ga", 0.6657, 0.6668, 0.5611], ["Ga", 0.8328, 0.999, 0.5594], ["Ga", 0.6637, 0.1665, 0.5606], ["Ga", 0.8313, 0.4983, 0.5612], ["Ga", 0.9993, 0.8331, 0.5604], ["Ga", 0.0006, 0.334, 0.5591], ["N", 0.0, 0.5, 0.5462], ["N", 0.1667, 0.8333, 0.5462], ["N", 0.0, 0.0, 0.5462], ["N", 0.1667, 0.3333, 0.5462], ["N", 0.3333, 0.6667, 0.5462], ["N", 0.3333, 0.1667, 0.5462], ["N", 0.5, 0.5, 0.5462], ["N", 0.6667, 0.8333, 0.5462], ["N", 0.5, 0.0, 0.5462], ["N", 0.6667, 0.3333, 0.5462], ["N", 0.8333, 0.6667, 0.5462], ["N", 0.8333, 0.1667, 0.5462], ["Ga", 0.0, 0.5, 0.5031], ["Ga", 0.1667, 0.8333, 0.5031], ["Ga", 0.0, 0.0, 0.5031], ["Ga", 0.1667, 0.3333, 0.5031], ["Ga", 0.3333, 0.6667, 0.5031], ["Ga", 0.3333, 0.1667, 0.5031], ["Ga", 0.5, 0.5, 0.5031], ["Ga", 0.6667, 0.8333, 0.5031], ["Ga", 0.5, 0.0, 0.5031], ["Ga", 0.6667, 0.3333, 0.5031], ["Ga", 0.8333, 0.6667, 0.5031], ["Ga", 0.8333, 0.1667, 0.5031], ["N", 0.1667, 0.6667, 0.489], ["N", 0.3333, 1.0, 0.489], ["N", 0.1667, 0.1667, 0.489], ["N", 0.3333, 0.5, 0.489], ["N", 0.5, 0.8333, 0.489], ["N", 0.5, 0.3333, 0.489], ["N", 0.6667, 0.6667, 0.489], ["N", 0.8333, 1.0, 0.489], ["N", 0.6667, 0.1667, 0.489], ["N", 0.8333, 0.5, 0.489], ["N", 0.0, 0.8333, 0.489], ["N", 1.0, 0.3333, 0.489], ["Ga", 0.1667, 0.6667, 0.446], ["Ga", 0.3333, 1.0, 0.446], ["Ga", 0.1667, 0.1667, 0.446], ["Ga", 0.3333, 0.5, 0.446], ["Ga", 0.5, 0.8333, 0.446], ["Ga", 0.5, 0.3333, 0.446], ["Ga", 0.6667, 0.6667, 0.446], ["Ga", 0.8333, 1.0, 0.446], ["Ga", 0.6667, 0.1667, 0.446], ["Ga", 0.8333, 0.5, 0.446], ["Ga", 0.0, 0.8333, 0.446], ["Ga", 1.0, 0.3333, 0.446], ["N", 0.0, 0.5, 0.4319], ["N", 0.1667, 0.8333, 0.4319], ["N", 0.0, 0.0, 0.4319], ["N", 0.1667, 0.3333, 0.4319], ["N", 0.3333, 0.6667, 0.4319], ["N", 0.3333, 0.1667, 0.4319], ["N", 0.5, 0.5, 0.4319], ["N", 0.6667, 0.8333, 0.4319], ["N", 0.5, 0.0, 0.4319], ["N", 0.6667, 0.3333, 0.4319], ["N", 0.8333, 0.6667, 0.4319], ["N", 0.8333, 0.1667, 0.4319], ["Ga", 0.0, 0.5, 0.3888], ["Ga", 0.1667, 0.8333, 0.3888], ["Ga", 0.0, 0.0, 0.3888], ["Ga", 0.1667, 0.3333, 0.3888], ["Ga", 0.3333, 0.6667, 0.3888], ["Ga", 0.3333, 0.1667, 0.3888], ["Ga", 0.5, 0.5, 0.3888], ["Ga", 0.6667, 0.8333, 0.3888], ["Ga", 0.5, 0.0, 0.3888], ["Ga", 0.6667, 0.3333, 0.3888], ["Ga", 0.8333, 0.6667, 0.3888], ["Ga", 0.8333, 0.1667, 0.3888], ["N", 0.1667, 0.6667, 0.3747], ["N", 0.3333, 1.0, 0.3747], ["N", 0.1667, 0.1667, 0.3747], ["N", 0.3333, 0.5, 0.3747], ["N", 0.5, 0.8333, 0.3747], ["N", 0.5, 0.3333, 0.3747], ["N", 0.6667, 0.6667, 0.3747], ["N", 0.8333, 1.0, 0.3747], ["N", 0.6667, 0.1667, 0.3747], ["N", 0.8333, 0.5, 0.3747], ["N", 0.0, 0.8333, 0.3747], ["N", 1.0, 0.3333, 0.3747], ["H", 0.3333, 1.0, 0.3523], ["H", 0.1667, 0.1667, 0.3523], ["H", 0.3333, 0.5, 0.3523], ["H", 0.5, 0.8333, 0.3523], ["H", 0.6667, 0.6667, 0.3523], ["H", 0.6667, 0.1667, 0.3523], ["H", 0.8333, 0.5, 0.3523], ["H", 0.0, 0.8333, 0.3523], ["H", 1.0, 0.3333, 0.3523], ["Ga", 0.0003, 0.5015, 0.9977], ["Ga", 0.1652, 0.8324, 0.0028], ["Ga", 0.9974, 0.0027, 0.9975], ["Ga", 0.1656, 0.331, 0.999], ["Ga", 0.3313, 0.6567, 0.9958], ["Ga", 0.3325, 0.1693, 0.0003], ["Ga", 0.5032, 0.5032, 0.0004], ["Ga", 0.6731, 0.8316, 0.9998], ["Ga", 0.5013, 0.9977, 0.0068], ["Ga", 0.6651, 0.3281, 0.0009], ["Ga", 0.8359, 0.6687, 0.0011], ["Ga", 0.8297, 0.1583, 0.0], ["N", 0.1699, 0.6638, 0.0132], ["N", 0.3352, 0.0014, 0.0142], ["N", 0.1651, 0.1649, 0.0137], ["N", 0.3323, 0.4964, 0.0138], ["N", 0.4983, 0.8269, 0.0116], ["N", 0.502, 0.3345, 0.014], ["N", 0.6698, 0.6666, 0.0158], ["N", 0.8335, 0.9987, 0.0154], ["N", 0.6669, 0.1638, 0.016], ["N", 0.8325, 0.497, 0.0133], ["N", 0.9995, 0.8383, 0.0147], ["N", 0.9959, 0.3321, 0.0123], ["Ga", 0.1674, 0.665, 0.0564], ["Ga", 0.3325, 0.0007, 0.058], ["Ga", 0.1654, 0.1661, 0.0566], ["Ga", 0.333, 0.4993, 0.0565], ["Ga", 0.4996, 0.8298, 0.0569], ["Ga", 0.5005, 0.3342, 0.057], ["Ga", 0.6673, 0.6666, 0.0576], ["Ga", 0.834, 0.9998, 0.0573], ["Ga", 0.6685, 0.1677, 0.0585], ["Ga", 0.8339, 0.5, 0.0567], ["Ga", 0.9988, 0.8348, 0.0572], ["Ga", 0.9996, 0.3335, 0.0561], ["N", 0.0, 0.5, 0.0712], ["N", 0.1667, 0.8333, 0.0712], ["N", 0.0, 0.0, 0.0712], ["N", 0.1667, 0.3333, 0.0712], ["N", 0.3333, 0.6667, 0.0712], ["N", 0.3333, 0.1667, 0.0712], ["N", 0.5, 0.5, 0.0712], ["N", 0.6667, 0.8333, 0.0712], ["N", 0.5, 0.0, 0.0712], ["N", 0.6667, 0.3333, 0.0712], ["N", 0.8333, 0.6667, 0.0712], ["N", 0.8333, 0.1667, 0.0712], ["Ga", 0.0, 0.5, 0.1143], ["Ga", 0.1667, 0.8333, 0.1143], ["Ga", 0.0, 0.0, 0.1143], ["Ga", 0.1667, 0.3333, 0.1143], ["Ga", 0.3333, 0.6667, 0.1143], ["Ga", 0.3333, 0.1667, 0.1143], ["Ga", 0.5, 0.5, 0.1143], ["Ga", 0.6667, 0.8333, 0.1143], ["Ga", 0.5, 0.0, 0.1143], ["Ga", 0.6667, 0.3333, 0.1143], ["Ga", 0.8333, 0.6667, 0.1143], ["Ga", 0.8333, 0.1667, 0.1143], ["N", 0.1667, 0.6667, 0.1284], ["N", 0.3333, 1.0, 0.1284], ["N", 0.1667, 0.1667, 0.1284], ["N", 0.3333, 0.5, 0.1284], ["N", 0.5, 0.8333, 0.1284], ["N", 0.5, 0.3333, 0.1284], ["N", 0.6667, 0.6667, 0.1284], ["N", 0.8333, 1.0, 0.1284], ["N", 0.6667, 0.1667, 0.1284], ["N", 0.8333, 0.5, 0.1284], ["N", 0.0, 0.8333, 0.1284], ["N", 1.0, 0.3333, 0.1284], ["Ga", 0.1667, 0.6667, 0.1715], ["Ga", 0.3333, 1.0, 0.1715], ["Ga", 0.1667, 0.1667, 0.1715], ["Ga", 0.3333, 0.5, 0.1715], ["Ga", 0.5, 0.8333, 0.1715], ["Ga", 0.5, 0.3333, 0.1715], ["Ga", 0.6667, 0.6667, 0.1715], ["Ga", 0.8333, 1.0, 0.1715], ["Ga", 0.6667, 0.1667, 0.1715], ["Ga", 0.8333, 0.5, 0.1715], ["Ga", 0.0, 0.8333, 0.1715], ["Ga", 1.0, 0.3333, 0.1715], ["N", 0.0, 0.5, 0.1855], ["N", 0.1667, 0.8333, 0.1855], ["N", 0.0, 0.0, 0.1855], ["N", 0.1667, 0.3333, 0.1855], ["N", 0.3333, 0.6667, 0.1855], ["N", 0.3333, 0.1667, 0.1855], ["N", 0.5, 0.5, 0.1855], ["N", 0.6667, 0.8333, 0.1855], ["N", 0.5, 0.0, 0.1855], ["N", 0.6667, 0.3333, 0.1855], ["N", 0.8333, 0.6667, 0.1855], ["N", 0.8333, 0.1667, 0.1855], ["Ga", 0.0, 0.5, 0.2286], ["Ga", 0.1667, 0.8333, 0.2286], ["Ga", 0.0, 0.0, 0.2286], ["Ga", 0.1667, 0.3333, 0.2286], ["Ga", 0.3333, 0.6667, 0.2286], ["Ga", 0.3333, 0.1667, 0.2286], ["Ga", 0.5, 0.5, 0.2286], ["Ga", 0.6667, 0.8333, 0.2286], ["Ga", 0.5, 0.0, 0.2286], ["Ga", 0.6667, 0.3333, 0.2286], ["Ga", 0.8333, 0.6667, 0.2286], ["Ga", 0.8333, 0.1667, 0.2286], ["N", 0.1667, 0.6667, 0.2427], ["N", 0.3333, 1.0, 0.2427], ["N", 0.1667, 0.1667, 0.2427], ["N", 0.3333, 0.5, 0.2427], ["N", 0.5, 0.8333, 0.2427], ["N", 0.5, 0.3333, 0.2427], ["N", 0.6667, 0.6667, 0.2427], ["N", 0.8333, 1.0, 0.2427], ["N", 0.6667, 0.1667, 0.2427], ["N", 0.8333, 0.5, 0.2427], ["N", 0.0, 0.8333, 0.2427], ["N", 1.0, 0.3333, 0.2427], ["H", 0.3333, 1.0, 0.2651], ["H", 0.1667, 0.1667, 0.2651], ["H", 0.3333, 0.5, 0.2651], ["H", 0.5, 0.8333, 0.2651], ["H", 0.6667, 0.6667, 0.2651], ["H", 0.6667, 0.1667, 0.2651], ["H", 0.8333, 0.5, 0.2651], ["H", 0.0, 0.8333, 0.2651], ["H", 1.0, 0.3333, 0.2651], ["O", 0.3289, 0.6142, 0.9557], ["O", 0.5702, 0.5105, 0.7533], ["Be", 0.8078, 0.2197, 0.8009], ["O", 0.347, 0.1879, 0.9603], ["O", 0.5005, 0.2984, 0.795], ["O", 0.9736, 0.7788, 0.789], ["O", 0.4686, 0.4624, 0.658], ["O", 0.0795, 0.0178, 0.7455], ["Be", 0.7066, 0.6818, 0.9503], ["O", 0.7091, 0.0369, 0.8034], ["O", 0.6358, 0.7716, 0.7718], ["Be", 0.1732, 0.3497, 0.8948], ["Ti", 0.778, 0.9362, 0.7877], ["Be", 0.1405, 0.1712, 0.6672], ["O", 0.9636, 0.0407, 0.8584], ["Be", 0.532, 0.9625, 0.7931], ["Be", 0.9205, 0.6052, 0.7838], ["O", 0.1499, 0.6448, 0.8571], ["Be", 0.5816, 0.4595, 0.7858], ["O", 0.8935, 0.1153, 0.6966], ["O", 0.9697, 0.2677, 0.8172], ["O", 0.422, 0.6783, 0.6554], ["O", 0.1539, 0.3288, 0.9588], ["Be", 0.3842, 0.7018, 0.8266], ["O", 0.8625, 0.8345, 0.7086], ["O", 0.8368, 0.6591, 0.6581], ["Be", 0.635, 0.9389, 0.8978], ["Ti", 0.2687, 0.1483, 0.7263], ["Ti", 0.9495, 0.3995, 0.7447], ["O", 0.6171, 0.0274, 0.7022], ["Be", 0.3139, 0.9279, 0.9063], ["O", 0.1616, 0.8098, 0.9116], ["Ti", 0.6414, 0.2993, 0.7012], ["Be", 0.8234, 0.7109, 0.8039], ["O", 0.2103, 0.0692, 0.8155], ["O", 0.0991, 0.4416, 0.7697], ["O", 0.0701, 0.193, 0.9078], ["Ti", 0.9458, 0.4291, 0.9015], ["O", 0.4355, 0.8543, 0.8191], ["Be", 0.4362, 0.3114, 0.6702], ["Be", 0.3981, 0.5401, 0.6716], ["O", 0.9754, 0.035, 0.7975], ["O", 0.8188, 0.2386, 0.7637], ["O", 0.793, 0.9788, 0.9097], ["O", 0.735, 0.7909, 0.8696], ["O", 0.645, 0.2623, 0.9617], ["O", 0.1224, 0.3126, 0.6572], ["O", 0.8121, 0.3188, 0.7057], ["O", 0.9363, 0.6042, 0.8991], ["Be", 0.0758, 0.1868, 0.9419], ["O", 0.9439, 0.3904, 0.8632], ["O", 0.5715, 0.1929, 0.7396], ["O", 0.7725, 0.8021, 0.8193], ["O", 0.4335, 0.0315, 0.9248], ["O", 0.7473, 0.4903, 0.8561], ["O", 0.3122, 0.1246, 0.7655], ["O", 0.6642, 0.6551, 0.9173], ["Be", 0.2161, 0.4664, 0.9387], ["O", 0.5364, 0.9302, 0.7582], ["O", 0.9212, 0.5355, 0.7547], ["O", 0.2426, 0.3025, 0.8054], ["O", 0.5864, 0.2889, 0.6613], ["Be", 0.6433, 0.7403, 0.8432], ["Ti", 0.3638, 0.4659, 0.8342], ["O", 0.4438, 0.3029, 0.7074], ["O", 0.6962, 0.8991, 0.6575], ["O", 0.4642, 0.517, 0.7978], ["O", 0.7484, 0.551, 0.7988], ["Ti", 0.2888, 0.8767, 0.685], ["O", 0.5222, 0.1895, 0.8483], ["O", 0.4573, 0.403, 0.8552], ["O", 0.7381, 0.3032, 0.8136], ["O", 0.1498, 0.7802, 0.6564], ["Ti", 0.0693, 0.1892, 0.8306], ["Ti", 0.9399, 0.0135, 0.7206], ["Be", 0.7465, 0.2162, 0.9456], ["Ti", 0.0099, 0.693, 0.9417], ["O", 0.5466, 0.7602, 0.7138], ["O", 0.4818, 0.6617, 0.8434], ["Be", 0.3251, 0.211, 0.7978], ["Ti", 0.4671, 0.9954, 0.8475], ["O", 0.1806, 0.3425, 0.8574], ["Ti", 0.0968, 0.9746, 0.7853], ["O", 0.1364, 0.8265, 0.9639], ["O", 0.8154, 0.0095, 0.7487], ["O", 0.5404, 0.7852, 0.9079], ["O", 0.391, 0.6258, 0.7543], ["Be", 0.6913, 0.7882, 0.9014], ["O", 0.7161, 0.8333, 0.961], ["O", 0.0009, 0.4884, 0.6578], ["O", 0.1488, 0.1849, 0.7027], ["O", 0.9629, 0.5431, 0.8128], ["O", 0.6924, 0.4855, 0.7076], ["O", 0.999, 0.5364, 0.9569], ["O", 0.3069, 0.9281, 0.8703], ["Be", 0.3739, 0.6393, 0.7183], ["O", 0.1101, 0.4452, 0.9118], ["O", 0.8347, 0.1771, 0.6523], ["O", 0.9553, 0.7727, 0.8588], ["Be", 0.9408, 0.0743, 0.8922], ["Ti", 0.6685, 0.0881, 0.7393], ["O", 0.5465, 0.5561, 0.9621], ["Be", 0.5484, 0.4474, 0.7238], ["O", 0.0054, 0.6667, 0.7013], ["Be", 0.4749, 0.1667, 0.7709], ["O", 0.3278, 0.501, 0.7012], ["O", 0.3286, 0.7614, 0.7036], ["Be", 0.8502, 0.0436, 0.6649], ["O", 0.7793, 0.1121, 0.9608], ["Be", 0.8772, 0.8697, 0.8531], ["Be", 0.2033, 0.3591, 0.7144], ["O", 0.2541, 0.5543, 0.8172], ["Be", 0.5277, 0.6102, 0.7687], ["O", 0.5868, 0.9935, 0.8716], ["Be", 0.815, 0.9888, 0.9471], ["O", 0.7976, 0.2816, 0.9159], ["Ti", 0.4843, 0.2015, 0.9378], ["O", 0.9799, 0.046, 0.9585], ["O", 0.2929, 0.1889, 0.6563], ["O", 0.5337, 0.3213, 0.9069], ["Be", 0.8496, 0.6237, 0.8734], ["O", 0.8454, 0.6769, 0.9597], ["Ti", 0.9698, 0.3152, 0.6779], ["Ti", 0.1149, 0.7685, 0.8724], ["O", 0.4992, 0.0815, 0.7969], ["Ti", 0.2626, 0.4488, 0.7743], ["Ti", 0.8474, 0.6681, 0.6971], ["Ti", 0.0588, 0.4775, 0.8321], ["Be", 0.0406, 0.6346, 0.671], ["O", 0.0649, 0.379, 0.7133], ["Ti", 0.4738, 0.613, 0.9287], ["Be", 0.5348, 0.7891, 0.749], ["O", 0.9924, 0.0375, 0.6552], ["O", 0.2538, 0.3331, 0.7463], ["Ti", 0.5738, 0.3497, 0.869], ["O", 0.2787, 0.0088, 0.7074], ["Ti", 0.5407, 0.8546, 0.6819], ["Be", 0.5768, 0.2271, 0.8133], ["O", 0.3314, 0.4606, 0.9123], ["O", 0.4396, 0.9433, 0.6585], ["Be", 0.7934, 0.4594, 0.8216]]}, "structure_after_r2scan": {"lattice_angstrom": [[9.567, 5.524, 0.0], [-9.567, 5.524, 0.0], [0.0, 0.0, 45.444]], "sites_fractional": [["Ga", 0.9995, 0.4969, 0.6163], ["Ga", 0.1647, 0.8292, 0.616], ["Ga", 0.9982, 0.0027, 0.6168], ["Ga", 0.1605, 0.3317, 0.6165], ["Ga", 0.3436, 0.668, 0.6186], ["Ga", 0.3255, 0.1689, 0.6173], ["Ga", 0.4974, 0.4968, 0.6181], ["Ga", 0.6681, 0.8397, 0.6183], ["Ga", 0.4911, 0.9949, 0.6186], ["Ga", 0.656, 0.3266, 0.6205], ["Ga", 0.8339, 0.6646, 0.6188], ["Ga", 0.8305, 0.168, 0.6132], ["N", 0.1712, 0.6638, 0.6035], ["N", 0.3288, 0.001, 0.6042], ["N", 0.1624, 0.1675, 0.6017], ["N", 0.3314, 0.4974, 0.6035], ["N", 0.5016, 0.8369, 0.603], ["N", 0.4978, 0.3318, 0.6033], ["N", 0.6671, 0.6685, 0.6059], ["N", 0.8317, 0.9999, 0.6016], ["N", 0.657, 0.1633, 0.6044], ["N", 0.8272, 0.4938, 0.6048], ["N", 0.9979, 0.8325, 0.6039], ["N", 0.9985, 0.3348, 0.6011], ["Ga", 0.1681, 0.6659, 0.5605], ["Ga", 0.3332, 0.0008, 0.5607], ["Ga", 0.1662, 0.167, 0.5598], ["Ga", 0.3329, 0.4997, 0.5606], ["Ga", 0.5005, 0.834, 0.5604], ["Ga", 0.5001, 0.3332, 0.5607], ["Ga", 0.6669, 0.6672, 0.5614], ["Ga", 0.8332, 0.9993, 0.5596], ["Ga", 0.664, 0.1664, 0.5607], ["Ga", 0.8316, 0.4985, 0.5611], ["Ga", 0.9994, 0.8334, 0.5606], ["Ga", 0.0009, 0.3341, 0.5592], ["N", 0.0, 0.5, 0.5462], ["N", 0.1667, 0.8333, 0.5462], ["N", 0.0, 0.0, 0.5462], ["N", 0.1667, 0.3333, 0.5462], ["N", 0.3333, 0.6667, 0.5462], ["N", 0.3333, 0.1667, 0.5462], ["N", 0.5, 0.5, 0.5462], ["N", 0.6667, 0.8333, 0.5462], ["N", 0.5, 0.0, 0.5462], ["N", 0.6667, 0.3333, 0.5462], ["N", 0.8333, 0.6667, 0.5462], ["N", 0.8333, 0.1667, 0.5462], ["Ga", 0.0, 0.5, 0.5031], ["Ga", 0.1667, 0.8333, 0.5031], ["Ga", 0.0, 0.0, 0.5031], ["Ga", 0.1667, 0.3333, 0.5031], ["Ga", 0.3333, 0.6667, 0.5031], ["Ga", 0.3333, 0.1667, 0.5031], ["Ga", 0.5, 0.5, 0.5031], ["Ga", 0.6667, 0.8333, 0.5031], ["Ga", 0.5, 0.0, 0.5031], ["Ga", 0.6667, 0.3333, 0.5031], ["Ga", 0.8333, 0.6667, 0.5031], ["Ga", 0.8333, 0.1667, 0.5031], ["N", 0.1667, 0.6667, 0.489], ["N", 0.3333, 1.0, 0.489], ["N", 0.1667, 0.1667, 0.489], ["N", 0.3333, 0.5, 0.489], ["N", 0.5, 0.8333, 0.489], ["N", 0.5, 0.3333, 0.489], ["N", 0.6667, 0.6667, 0.489], ["N", 0.8333, 1.0, 0.489], ["N", 0.6667, 0.1667, 0.489], ["N", 0.8333, 0.5, 0.489], ["N", 0.0, 0.8333, 0.489], ["N", 1.0, 0.3333, 0.489], ["Ga", 0.1667, 0.6667, 0.446], ["Ga", 0.3333, 1.0, 0.446], ["Ga", 0.1667, 0.1667, 0.446], ["Ga", 0.3333, 0.5, 0.446], ["Ga", 0.5, 0.8333, 0.446], ["Ga", 0.5, 0.3333, 0.446], ["Ga", 0.6667, 0.6667, 0.446], ["Ga", 0.8333, 1.0, 0.446], ["Ga", 0.6667, 0.1667, 0.446], ["Ga", 0.8333, 0.5, 0.446], ["Ga", 0.0, 0.8333, 0.446], ["Ga", 1.0, 0.3333, 0.446], ["N", 0.0, 0.5, 0.4319], ["N", 0.1667, 0.8333, 0.4319], ["N", 0.0, 0.0, 0.4319], ["N", 0.1667, 0.3333, 0.4319], ["N", 0.3333, 0.6667, 0.4319], ["N", 0.3333, 0.1667, 0.4319], ["N", 0.5, 0.5, 0.4319], ["N", 0.6667, 0.8333, 0.4319], ["N", 0.5, 0.0, 0.4319], ["N", 0.6667, 0.3333, 0.4319], ["N", 0.8333, 0.6667, 0.4319], ["N", 0.8333, 0.1667, 0.4319], ["Ga", 0.0, 0.5, 0.3888], ["Ga", 0.1667, 0.8333, 0.3888], ["Ga", 0.0, 0.0, 0.3888], ["Ga", 0.1667, 0.3333, 0.3888], ["Ga", 0.3333, 0.6667, 0.3888], ["Ga", 0.3333, 0.1667, 0.3888], ["Ga", 0.5, 0.5, 0.3888], ["Ga", 0.6667, 0.8333, 0.3888], ["Ga", 0.5, 0.0, 0.3888], ["Ga", 0.6667, 0.3333, 0.3888], ["Ga", 0.8333, 0.6667, 0.3888], ["Ga", 0.8333, 0.1667, 0.3888], ["N", 0.1667, 0.6667, 0.3747], ["N", 0.3333, 1.0, 0.3747], ["N", 0.1667, 0.1667, 0.3747], ["N", 0.3333, 0.5, 0.3747], ["N", 0.5, 0.8333, 0.3747], ["N", 0.5, 0.3333, 0.3747], ["N", 0.6667, 0.6667, 0.3747], ["N", 0.8333, 1.0, 0.3747], ["N", 0.6667, 0.1667, 0.3747], ["N", 0.8333, 0.5, 0.3747], ["N", 0.0, 0.8333, 0.3747], ["N", 1.0, 0.3333, 0.3747], ["H", 0.3333, 1.0, 0.3523], ["H", 0.1667, 0.1667, 0.3523], ["H", 0.3333, 0.5, 0.3523], ["H", 0.5, 0.8333, 0.3523], ["H", 0.6667, 0.6667, 0.3523], ["H", 0.6667, 0.1667, 0.3523], ["H", 0.8333, 0.5, 0.3523], ["H", 0.0, 0.8333, 0.3523], ["H", 1.0, 0.3333, 0.3523], ["Ga", 0.003, 0.5041, 0.9981], ["Ga", 0.1667, 0.8347, 0.0022], ["Ga", 0.0, 0.005, 0.9974], ["Ga", 0.168, 0.3335, 0.999], ["Ga", 0.3338, 0.6591, 0.9959], ["Ga", 0.3353, 0.1717, 0.9999], ["Ga", 0.5058, 0.5057, 0.0002], ["Ga", 0.6762, 0.8339, 0.9997], ["Ga", 0.5032, 0.9996, 0.0063], ["Ga", 0.6673, 0.3299, 0.0008], ["Ga", 0.8382, 0.6702, 0.0009], ["Ga", 0.8317, 0.1604, 1.0], ["N", 0.1726, 0.6671, 0.0132], ["N", 0.3369, 0.0033, 0.014], ["N", 0.168, 0.1673, 0.0136], ["N", 0.3348, 0.4987, 0.0138], ["N", 0.501, 0.8291, 0.0116], ["N", 0.5044, 0.3366, 0.0139], ["N", 0.6725, 0.6688, 0.0157], ["N", 0.8362, 0.0011, 0.0154], ["N", 0.6688, 0.1656, 0.0159], ["N", 0.8347, 0.4989, 0.0134], ["N", 0.0012, 0.8398, 0.0147], ["N", 0.9984, 0.3343, 0.0124], ["Ga", 0.1678, 0.6658, 0.0564], ["Ga", 0.3326, 0.0009, 0.0577], ["Ga", 0.1658, 0.1663, 0.0565], ["Ga", 0.3333, 0.4995, 0.0565], ["Ga", 0.4999, 0.8301, 0.0567], ["Ga", 0.5007, 0.3345, 0.0568], ["Ga", 0.6676, 0.6669, 0.0575], ["Ga", 0.8343, 0.0001, 0.0572], ["Ga", 0.6686, 0.1679, 0.0583], ["Ga", 0.834, 0.5003, 0.0567], ["Ga", 0.999, 0.835, 0.0571], ["Ga", 0.9999, 0.3337, 0.0561], ["N", 0.0, 0.5, 0.0712], ["N", 0.1667, 0.8333, 0.0712], ["N", 0.0, 0.0, 0.0712], ["N", 0.1667, 0.3333, 0.0712], ["N", 0.3333, 0.6667, 0.0712], ["N", 0.3333, 0.1667, 0.0712], ["N", 0.5, 0.5, 0.0712], ["N", 0.6667, 0.8333, 0.0712], ["N", 0.5, 0.0, 0.0712], ["N", 0.6667, 0.3333, 0.0712], ["N", 0.8333, 0.6667, 0.0712], ["N", 0.8333, 0.1667, 0.0712], ["Ga", 0.0, 0.5, 0.1143], ["Ga", 0.1667, 0.8333, 0.1143], ["Ga", 0.0, 0.0, 0.1143], ["Ga", 0.1667, 0.3333, 0.1143], ["Ga", 0.3333, 0.6667, 0.1143], ["Ga", 0.3333, 0.1667, 0.1143], ["Ga", 0.5, 0.5, 0.1143], ["Ga", 0.6667, 0.8333, 0.1143], ["Ga", 0.5, 0.0, 0.1143], ["Ga", 0.6667, 0.3333, 0.1143], ["Ga", 0.8333, 0.6667, 0.1143], ["Ga", 0.8333, 0.1667, 0.1143], ["N", 0.1667, 0.6667, 0.1284], ["N", 0.3333, 1.0, 0.1284], ["N", 0.1667, 0.1667, 0.1284], ["N", 0.3333, 0.5, 0.1284], ["N", 0.5, 0.8333, 0.1284], ["N", 0.5, 0.3333, 0.1284], ["N", 0.6667, 0.6667, 0.1284], ["N", 0.8333, 1.0, 0.1284], ["N", 0.6667, 0.1667, 0.1284], ["N", 0.8333, 0.5, 0.1284], ["N", 0.0, 0.8333, 0.1284], ["N", 1.0, 0.3333, 0.1284], ["Ga", 0.1667, 0.6667, 0.1715], ["Ga", 0.3333, 1.0, 0.1715], ["Ga", 0.1667, 0.1667, 0.1715], ["Ga", 0.3333, 0.5, 0.1715], ["Ga", 0.5, 0.8333, 0.1715], ["Ga", 0.5, 0.3333, 0.1715], ["Ga", 0.6667, 0.6667, 0.1715], ["Ga", 0.8333, 1.0, 0.1715], ["Ga", 0.6667, 0.1667, 0.1715], ["Ga", 0.8333, 0.5, 0.1715], ["Ga", 0.0, 0.8333, 0.1715], ["Ga", 1.0, 0.3333, 0.1715], ["N", 0.0, 0.5, 0.1855], ["N", 0.1667, 0.8333, 0.1855], ["N", 0.0, 0.0, 0.1855], ["N", 0.1667, 0.3333, 0.1855], ["N", 0.3333, 0.6667, 0.1855], ["N", 0.3333, 0.1667, 0.1855], ["N", 0.5, 0.5, 0.1855], ["N", 0.6667, 0.8333, 0.1855], ["N", 0.5, 0.0, 0.1855], ["N", 0.6667, 0.3333, 0.1855], ["N", 0.8333, 0.6667, 0.1855], ["N", 0.8333, 0.1667, 0.1855], ["Ga", 0.0, 0.5, 0.2286], ["Ga", 0.1667, 0.8333, 0.2286], ["Ga", 0.0, 0.0, 0.2286], ["Ga", 0.1667, 0.3333, 0.2286], ["Ga", 0.3333, 0.6667, 0.2286], ["Ga", 0.3333, 0.1667, 0.2286], ["Ga", 0.5, 0.5, 0.2286], ["Ga", 0.6667, 0.8333, 0.2286], ["Ga", 0.5, 0.0, 0.2286], ["Ga", 0.6667, 0.3333, 0.2286], ["Ga", 0.8333, 0.6667, 0.2286], ["Ga", 0.8333, 0.1667, 0.2286], ["N", 0.1667, 0.6667, 0.2427], ["N", 0.3333, 1.0, 0.2427], ["N", 0.1667, 0.1667, 0.2427], ["N", 0.3333, 0.5, 0.2427], ["N", 0.5, 0.8333, 0.2427], ["N", 0.5, 0.3333, 0.2427], ["N", 0.6667, 0.6667, 0.2427], ["N", 0.8333, 1.0, 0.2427], ["N", 0.6667, 0.1667, 0.2427], ["N", 0.8333, 0.5, 0.2427], ["N", 0.0, 0.8333, 0.2427], ["N", 1.0, 0.3333, 0.2427], ["H", 0.3333, 1.0, 0.2651], ["H", 0.1667, 0.1667, 0.2651], ["H", 0.3333, 0.5, 0.2651], ["H", 0.5, 0.8333, 0.2651], ["H", 0.6667, 0.6667, 0.2651], ["H", 0.6667, 0.1667, 0.2651], ["H", 0.8333, 0.5, 0.2651], ["H", 0.0, 0.8333, 0.2651], ["H", 1.0, 0.3333, 0.2651], ["O", 0.3346, 0.6197, 0.9558], ["O", 0.58, 0.5145, 0.7532], ["Be", 0.8211, 0.2289, 0.8004], ["O", 0.3543, 0.1942, 0.96], ["O", 0.514, 0.3054, 0.7953], ["O", 0.9795, 0.7835, 0.7885], ["O", 0.4787, 0.4676, 0.6583], ["O", 0.0934, 0.0229, 0.7453], ["Be", 0.7116, 0.6845, 0.9505], ["O", 0.7249, 0.0455, 0.8035], ["O", 0.6496, 0.776, 0.7718], ["Be", 0.1808, 0.3557, 0.8949], ["Ti", 0.7919, 0.943, 0.7878], ["Be", 0.1492, 0.1788, 0.6673], ["O", 0.9719, 0.0486, 0.8586], ["Be", 0.5483, 0.9713, 0.793], ["Be", 0.9288, 0.6119, 0.7836], ["O", 0.1618, 0.6528, 0.8571], ["Be", 0.5924, 0.4649, 0.7858], ["O", 0.8991, 0.1218, 0.6977], ["O", 0.9822, 0.2791, 0.8167], ["O", 0.4278, 0.6806, 0.6555], ["O", 0.1595, 0.3343, 0.9589], ["Be", 0.3978, 0.7086, 0.8266], ["O", 0.8754, 0.8402, 0.7079], ["O", 0.8726, 0.6546, 0.6586], ["Be", 0.6454, 0.9458, 0.8977], ["Ti", 0.2791, 0.15, 0.7259], ["Ti", 0.9642, 0.4098, 0.7447], ["O", 0.6259, 0.0334, 0.7017], ["Be", 0.3271, 0.9318, 0.9063], ["O", 0.1775, 0.8092, 0.9119], ["Ti", 0.6518, 0.3041, 0.701], ["Be", 0.8317, 0.717, 0.804], ["O", 0.2316, 0.0656, 0.8134], ["O", 0.1119, 0.4545, 0.7698], ["O", 0.0778, 0.1988, 0.908], ["Ti", 0.955, 0.4358, 0.9009], ["O", 0.4498, 0.8616, 0.8189], ["Be", 0.4447, 0.3161, 0.6703], ["Be", 0.4065, 0.5442, 0.6717], ["O", 0.9908, 0.0439, 0.7984], ["O", 0.8349, 0.2468, 0.7632], ["O", 0.8019, 0.9851, 0.9099], ["O", 0.7465, 0.7969, 0.8701], ["O", 0.6514, 0.2675, 0.9615], ["O", 0.132, 0.3205, 0.6573], ["O", 0.8238, 0.3274, 0.7054], ["O", 0.9437, 0.6094, 0.8998], ["Be", 0.0817, 0.1922, 0.942], ["O", 0.9543, 0.3984, 0.8626], ["O", 0.589, 0.2007, 0.7393], ["O", 0.7858, 0.8105, 0.8199], ["O", 0.4451, 0.0378, 0.9249], ["O", 0.7604, 0.4994, 0.856], ["O", 0.3344, 0.1405, 0.7639], ["O", 0.6695, 0.6594, 0.9175], ["Be", 0.2243, 0.4722, 0.9388], ["O", 0.5565, 0.9395, 0.7582], ["O", 0.9282, 0.5426, 0.7543], ["O", 0.2519, 0.3029, 0.8064], ["O", 0.595, 0.2935, 0.6612], ["Be", 0.656, 0.7471, 0.8435], ["Ti", 0.3734, 0.471, 0.8347], ["O", 0.4544, 0.3078, 0.7073], ["O", 0.7027, 0.9049, 0.6578], ["O", 0.4709, 0.5198, 0.7975], ["O", 0.7572, 0.5575, 0.7989], ["Ti", 0.2877, 0.87, 0.6853], ["O", 0.5365, 0.1977, 0.8481], ["O", 0.4685, 0.409, 0.8551], ["O", 0.7519, 0.312, 0.8132], ["O", 0.1531, 0.7862, 0.6558], ["Ti", 0.077, 0.1989, 0.8308], ["Ti", 0.955, 0.0221, 0.7199], ["Be", 0.753, 0.2212, 0.9453], ["Ti", 0.0167, 0.6972, 0.9416], ["O", 0.558, 0.7673, 0.714], ["O", 0.4948, 0.6675, 0.8432], ["Be", 0.3397, 0.2151, 0.7972], ["Ti", 0.4805, 0.0035, 0.8471], ["O", 0.1905, 0.3495, 0.8579], ["Ti", 0.1062, 0.9779, 0.7853], ["O", 0.1401, 0.8372, 0.9633], ["O", 0.8349, 0.0158, 0.7492], ["O", 0.5485, 0.7923, 0.908], ["O", 0.4036, 0.6324, 0.7547], ["Be", 0.6988, 0.7928, 0.9015], ["O", 0.722, 0.8369, 0.961], ["O", 0.0029, 0.4934, 0.6578], ["O", 0.1566, 0.1901, 0.7029], ["O", 0.9737, 0.5536, 0.8126], ["O", 0.7032, 0.4917, 0.7075], ["O", 0.0078, 0.5447, 0.9578], ["O", 0.3204, 0.9366, 0.8706], ["Be", 0.3869, 0.6454, 0.7188], ["O", 0.1182, 0.4519, 0.9119], ["O", 0.8447, 0.184, 0.6528], ["O", 0.9696, 0.783, 0.8597], ["Be", 0.9489, 0.0804, 0.8923], ["Ti", 0.6866, 0.0961, 0.7384], ["O", 0.5515, 0.5599, 0.9622], ["Be", 0.5586, 0.4516, 0.7237], ["O", 0.0215, 0.6785, 0.7021], ["Be", 0.4931, 0.176, 0.7701], ["O", 0.3408, 0.5063, 0.7019], ["O", 0.3378, 0.7627, 0.7044], ["Be", 0.8571, 0.0514, 0.6656], ["O", 0.7835, 0.1159, 0.9607], ["Be", 0.8887, 0.8774, 0.8534], ["Be", 0.2137, 0.3654, 0.7147], ["O", 0.266, 0.5612, 0.8176], ["Be", 0.5384, 0.6149, 0.7686], ["O", 0.5995, 0.0021, 0.8715], ["Be", 0.8211, 0.9933, 0.9471], ["O", 0.8069, 0.2895, 0.9159], ["Ti", 0.4918, 0.2078, 0.9375], ["O", 0.9853, 0.0513, 0.9586], ["O", 0.3003, 0.1951, 0.6564], ["O", 0.5452, 0.3291, 0.9068], ["Be", 0.8636, 0.6325, 0.8734], ["O", 0.8496, 0.6784, 0.9598], ["Ti", 0.9795, 0.3271, 0.6778], ["Ti", 0.1307, 0.7788, 0.8726], ["O", 0.5158, 0.0901, 0.7964], ["Ti", 0.2739, 0.4546, 0.7746], ["Ti", 0.8619, 0.6734, 0.699], ["Ti", 0.0707, 0.4889, 0.8317], ["Be", 0.0193, 0.6435, 0.6678], ["O", 0.0764, 0.3861, 0.713], ["Ti", 0.4809, 0.6204, 0.9288], ["Be", 0.5501, 0.7966, 0.7492], ["O", 0.9987, 0.044, 0.6558], ["O", 0.2605, 0.338, 0.7467], ["Ti", 0.5868, 0.3575, 0.8688], ["O", 0.2882, 0.0106, 0.7068], ["Ti", 0.5461, 0.8599, 0.6821], ["Be", 0.5907, 0.235, 0.8131], ["O", 0.339, 0.4667, 0.9127], ["O", 0.4412, 0.9421, 0.659], ["Be", 0.8047, 0.4675, 0.8215]]}, "definitions": "The barrier for holes is the channel's valence edge less the insulator's, and that for electrons is the insulator's conduction edge less the channel's. By our own rule, the glass's valence edge passes over one filled level for every 20 anions, which in oxides usually puts it 0.2 to 0.7 eV under the highest, and with nitrogen can put it further. Its conduction edge passes over up to as many empty levels that are spread over fewer than ten atoms.", "run_times": ["r²SCAN and HSE06 on the channel's crystal (4 atoms): 11 s on 16 vCPUs (Intel Xeon).", "melt, quench and vibrations of the glass with PET-MAD, 6 runs (120 atoms): 2,439 to 3,404 s each on 4 vCPUs (AMD EPYC).", "r²SCAN relaxation of the glass in the DFT code, 6 runs (120 atoms): 126 to 853 s each on 16 vCPUs (AMD EPYC, Intel Xeon).", "levels of the glass in the DFT code, once with HSE06 and twice with dielectric-dependent PBE0, 6 runs (120 atoms): 189 to 798 s each on 16 vCPUs (AMD EPYC, Intel Xeon).", "melt and quench of the insulator on the channel with PET-MAD, 10 runs (309 atoms): 869 to 2,439 s each on 16 vCPUs (AMD EPYC, Intel Xeon).", "r²SCAN relaxation of the stack in the DFT code, 10 runs (399 atoms): 353 to 809 s each on 16 vCPUs (AMD EPYC, Intel Xeon)."]}